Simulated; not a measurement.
{"formula": "Sc2GaSn3", "space_group": "I4_1/amd", "property": "Mössbauer parameters", "of": {"nucleus": "119Sn"}, "method": {"name": "r²SCAN", "program": "dft", "known_error": "In our tests its isomer shifts missed 27 measured ones by 0.12 mm/s on average, and its splittings were typically a quarter off, and too large for tin(II)."}, "notes": ["The parameters are for atoms at rest. Velocities are for the γ ray of 23.87 keV. The splitting has the sign of eQVzz, for the excited level's tabulated quadrupole moment Q of −132 mb (Stone, IAEA, INDC(NDS)-0833, 2021). A site's number counts its element's sites in the structure's order.", "The isomer shift is against CaSnO₃ or SnO₂, from the density at the nucleus by a straight line that is fitted to the measured shifts of 27 sites. How well it ranks similar crystals hasn't been tested.", "Spin–orbit coupling is left out, which can move the gradients at and beside Sn. In our tests it moved some heavy elements' by next to nothing, and Bi's in Bi₂Se₃ by over half."], "values": {"sites": {"Sn1": {"isomer_shift_mm_per_s": 2.13, "quadrupole_splitting_mm_per_s": 0.7, "Vzz_1e21_V_per_m2": -8.5, "asymmetry": 0, "Vzz_axis": "along c"}, "Sn2": {"isomer_shift_mm_per_s": 2.11, "quadrupole_splitting_mm_per_s": -1.78, "Vzz_1e21_V_per_m2": 20.5, "asymmetry": 0.53, "Vzz_axis": "along c"}}, "mean_isomer_shift_mm_per_s": 2.11}, "structure": {"origin_choice": 2, "cell": {"a": 4.155, "c": 30.686}, "sites": [["Sc", "8e", 0, 0.25, 0.2017], ["Ga", "4a", 0, 0.75, 0.125], ["Sn", "4b", 0, 0.25, 0.375], ["Sn", "8e", 0, 0.25, 0.0349]], "relaxed_in": "r²SCAN", "starting_structure": "a calculated one, made by putting other elements into a structure from the Materials Project or the Crystallography Open Database and relaxing it with the learned potential PET-OMat"}, "ground_state": {"method": "r²SCAN", "program": "dft", "energy_above_hull_meV_per_atom": 34, "magnetic_order": "none"}, "notes_on_the_results": {"notes": ["By Löwdin's projections, Sn1's valence shell holds 1.38 s and 2.66 p electrons, of which the p orbital along the axis of Vzz holds 0.99 electrons, and the two across it 0.83 each on average; Sn2's valence shell holds 1.44 s and 2.89 p electrons, of which the p orbital along the axis of Vzz holds 0.79 electrons, and the two across it 1.05 each on average. These counts move charge from anions to cations, so they compare only between sites with like neighbours, and to about 0.03 electron. In our tests such counts followed large changes of a gradient, but not always those of about 10%. In a few test crystals an s electron was worth about +3.6 mm/s of shift, and a p electron −0.4."]}, "run_times": {"this_property": ["r²SCAN single point with electric field gradients (12 atoms, 675 k-points): 11 s on 16 vCPUs (AMD EPYC).", "r²SCAN single point with electric field gradients (12 atoms, 324 k-points): 23 s on 4 vCPUs (AMD EPYC).", "r²SCAN single point (12 atoms, 324 k-points): 35 s on 4 vCPUs (AMD EPYC).", "Together these used 6.8 vCPU-minutes."]}}